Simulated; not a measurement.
{"formula": "Tl3IF2", "space_group": "P2_1/m", "property": "orbital make-up of the electronic states", "method": {"name": "r²SCAN+rVV10, with Löwdin's projections of the states", "program": "our DFT code", "known_error": "In our tests on 61 crystals, our DFT code and VASP agreed within 0.05 eV on a centre and 1 point on a share nine times in ten, but another choice of orbitals often changes a share by 10 to 60% of itself, and typically moves a centre by 0.1 eV, or by 0.3 for an early metal's d and 0.7 for a metal's p."}, "notes": ["Our DFT code projects the states on free atoms' orbitals, made orthogonal by Löwdin's method, and our own script averages over energy, so counts and shares are approximate.", "A shell's centre is the mean energy of the middle 80% of its filled states, over all its element's atoms, and its marks are the means around their 10% and 90% points. Its count includes its share of the bonds, so a formally empty shell has one too.", "What a shell has below the lowest energy that is counted, as in the 2s bands of N, O and F, is left out, so its count can be short.", "Energies are from the valence-band top, and states are counted down to −12 eV, or −17 for Tl 6s. A shell may have gaps between its marks, so its centre is a mean and needn't be a level. Weight in a distant band can pull a mark far out, and the centre too.", "The shares of the highest filled and the lowest empty state are means over any states that are degenerate with them. Those within 0.3 eV can differ, since a flatter band nearby can outweigh that state.", "The rest of the states lies in shells that aren't named, such as most elements' outer s, or in no orbital, as between the atoms.", "These states are calculated without spin–orbit coupling, which would split I 5p and Tl 6p.", "The remaining notes are on the crystal's structure and ground state.", "Without spin–orbit coupling, the gap in r²SCAN+rVV10 of a halide of Tl or Pb is typically about 10% too narrow.", "With spin–orbit coupling a gap in r²SCAN+rVV10 is usually too narrow, so it needn't be nearer the real one than the gap without."], "values": {"filled_shells": {"Tl 6s": {"electrons_per_atom": 1.8, "centre_eV": -3.44, "lower_mark_eV": -5.6, "upper_mark_eV": -0.6}, "Tl 6p": {"electrons_per_atom": 0.8, "centre_eV": -3.24, "lower_mark_eV": -8.4, "upper_mark_eV": -1.1}, "I 5p": {"electrons_per_atom": 5.2, "centre_eV": -1.18, "lower_mark_eV": -2.9, "upper_mark_eV": -0.4}, "F 2p": {"electrons_per_atom": 5.6, "centre_eV": -3.56, "lower_mark_eV": -5.3, "upper_mark_eV": -1.9}}, "shares_within_0.3_eV_of_the_valence_band_top_percent": {"I 5p": 64, "Tl 6s": 25, "F 2p": 6, "Tl 6p": 3, "the rest": 1}, "shares_within_0.3_eV_of_the_conduction_band_bottom_percent": {"Tl 6p": 82, "F 2p": 3, "I 5p": 3, "Tl 6s": 3, "the rest": 10}, "shares_of_the_highest_filled_state_percent": {"I 5p": 74, "Tl 6s": 21, "F 2p": 2, "Tl 6p": 2, "the rest": 1}, "shares_of_the_lowest_empty_state_percent": {"Tl 6p": 85, "Tl 6s": 2, "F 2p": 1, "I 5p": 1, "the rest": 11}}, "structure": {"cell": {"a": 7.184, "b": 6.254, "c": 7.36, "beta": 99.54}, "sites": [["Tl", "2e", 0.1245, 0.25, 0.2902], ["Tl", "2e", 0.621, 0.25, 0.9534], ["Tl", "2e", 0.674, 0.25, 0.4397], ["I", "2e", 0.1254, 0.25, 0.8253], ["F", "4f", 0.4033, 0.0025, 0.3033]], "relaxed_in": "r²SCAN+rVV10", "starting_structure": "a calculated one from the Alexandria database"}, "ground_state": {"method": "r²SCAN+rVV10", "program": "our DFT code", "energy_above_hull_meV_per_atom": 6, "magnetic_order": "none"}, "run_times": {"this_property": ["Our DFT code, r²SCAN+rVV10 single point with density of states (12 atoms, 4×4×4 k-mesh, 576-point k-mesh for the density of states): 58 s on 16 vCPUs (Intel Xeon)."]}}